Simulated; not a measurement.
{"formula": "Ca2La3Sb3", "space_group": "P6_3/mcm", "property": "Bader charges", "method": {"name": "r²SCAN+rVV10, with Bader's analysis of the density", "program": "our DFT code", "known_error": "In our tests on over 100 crystals, our DFT code's and VASP's mean charges of an element differed by 0.01 e in the median, and by about 0.3 e at most, in perchlorates, where our DFT code's match a calculation with all the electrons."}, "notes": ["A Bader charge is not an oxidation state: in a salt it's usually smaller, and in an alloy it also counts how the atoms share the space.", "Our own script averages the atoms' charges, and gives any maximum of the density on a bond between two like atoms of a non-metal or metalloid to those atoms.", "Electrons between the atoms, as in an electride, count as an atom's unless the density has a maximum there.", "The values leave out spin–orbit coupling.", "The remaining notes are on the crystal's structure and ground state.", "r²SCAN+rVV10 can give a metal moments that are too large, or that the real one lacks, and can choose the wrong order."], "values": {"mean_charges_e": {"Ca": 1.3, "La": 1.15, "Sb": -1.92}, "mean_basin_volumes_Å3": {"Ca": 15.4, "La": 28.8, "Sb": 43.9}, "electrons_outside_the_atoms_per_formula_unit": 0.28}, "structure": {"cell": {"a": 9.337, "c": 6.698}, "sites": [["Ca", "4d", "1/3", "2/3", 0], ["La", "6g", 0.2498, 0, 0.25], ["Sb", "6g", 0.6083, 0, 0.25]], "relaxed_in": "r²SCAN+rVV10", "starting_structure": "a calculated one from the Alexandria database"}, "ground_state": {"method": "r²SCAN+rVV10", "program": "our DFT code", "energy_above_hull_meV_per_atom": 58, "magnetic_order": "ferromagnetic"}, "notes_on_the_results": {"notes": ["The density has maxima away from the nuclei, whose 0.28 electrons per formula unit belong to no atom."]}, "run_times": {"this_property": ["Our DFT code, r²SCAN+rVV10 single point with Bader charges (16 atoms, 288 k-points, spin-polarised): 80 s on 16 vCPUs (AMD EPYC)."]}}